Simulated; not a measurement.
{"formula": "RhZn2Ga", "space_group": "P6_3/mmc", "property": "plasma frequency and Fermi velocity", "method": {"name": "r²SCAN", "program": "The DFT code and BoltzTraP2 26.3.1", "known_error": "In our tests on 28 metals, its plasma frequencies missed the measured ones by 13% in the median and were mostly too high, most of all in the magnets Fe and FeSn, at 1.7 and 2.6 times the measured."}, "notes": ["BoltzTraP2 interpolated the bands from 864 irreducible k-points. The sums over the Fermi surface are at 300 K, without spin–orbit coupling. The plasma frequency is Drude's, unscreened. All electrons are taken to have one mean free path λ, which isn't calculated. Correlations that make electrons heavier are left out."], "structure": {"cell": {"a": 4.183, "c": 7.978}, "sites": [["Rh", "2c", "1/3", "2/3", 0.25], ["Zn", "4f", "1/3", "2/3", 0.5748], ["Ga", "2b", 0, 0, 0.25]], "relaxed_in": "r²SCAN", "starting_structure": "a calculated one from the Alexandria database"}, "values": {"plasma_frequency_eV": 6.01, "rms_fermi_velocity_1e5_m_per_s": 6.89, "resistivity_times_mean_free_path_1e-16_ohm_m2": 10.3, "lowest_plasma_frequency_eV": 4.69, "highest_plasma_frequency_eV": 6.57, "resistivity_times_mean_free_path_along_best_axis_1e-16_ohm_m2": 8.97, "resistivity_times_mean_free_path_along_worst_axis_1e-16_ohm_m2": 14.6}, "ground_state": {"method": "r²SCAN", "program": "dft", "energy_above_hull_meV_per_atom": 55, "magnetic_order": "none"}, "notes_on_the_results": {"notes": ["The plasma frequency is 6.57 eV in the ab plane and 4.69 along c, with a root mean square of 6.01. On their own k-mesh, these sums have 0.44 states per eV and atom at the Fermi level.", "The resistivity times λ is 8.97 × 10⁻¹⁶ Ω m² in the ab plane and 14.6 along c, with a harmonic mean of 10.3."]}, "run_times": {"this_property": ["r²SCAN single point with band energies, 2 runs (8 atoms, 500 k-points): 13 s (bands at 64 k-points) and 17 s (bands at 150 k-points) on 4 vCPUs (Intel Xeon).", "r²SCAN single point with band energies, 5 runs (8 atoms, 500 k-points): from 6 s (bands at 364 k-points) to 18 s (bands at 320 k-points) on 16 vCPUs, summing to 52 s.", "BoltzTraP2, band interpolation and Boltzmann transport, 4 runs (8 atoms, 5 bands): from 11 s (150 irreducible k-points) to 17 s (864 irreducible k-points) on 4 vCPUs (AMD EPYC), summing to 53 s.", "Together these used 19 vCPU-minutes."]}}